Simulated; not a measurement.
{"formula": "CeV2Al20", "space_group": "Fd-3m", "property": "plasma frequency and Fermi velocity", "method": {"name": "r²SCAN", "program": "The DFT code and BoltzTraP2 26.3.1", "known_error": "In our tests on 28 metals, its plasma frequencies missed the measured ones by 13% in the median and were mostly too high, most of all in the magnets Fe and FeSn, at 1.7 and 2.6 times the measured."}, "notes": ["BoltzTraP2 interpolated the bands from 1330 irreducible k-points. The sums over the Fermi surface are at 300 K, without spin–orbit coupling. The plasma frequency is Drude's, unscreened. All electrons are taken to have one mean free path λ, which isn't calculated. Correlations that make electrons heavier are left out.", "Where Ce's 4f states lie at the Fermi level, their correlation can make the real velocity and plasma frequency far lower.", "The remaining notes are on the crystal's structure and ground state.", "r²SCAN leaves the 4f electron of trivalent Ce at the Fermi level, which can make an insulator a metal. A partly filled 4f shell has several states in r²SCAN, and a calculation can end in one that is up to 0.1 eV per atom above the lowest."], "structure": {"origin_choice": 2, "cell": {"a": 14.419}, "sites": [["Ce", "8a", 0.125, 0.125, 0.125], ["V", "16d", 0.5, 0.5, 0.5], ["Al", "16c", 0, 0, 0], ["Al", "48f", 0.4877, 0.125, 0.125], ["Al", "96g", 0.0589, 0.0589, 0.3255]], "relaxed_in": "r²SCAN", "starting_structure": "a measured one from the Crystallography Open Database"}, "values": {"plasma_frequency_eV": 2.73, "rms_fermi_velocity_1e5_m_per_s": 3.45, "resistivity_times_mean_free_path_1e-16_ohm_m2": 25.6}, "ground_state": {"method": "r²SCAN", "program": "dft", "energy_above_hull_meV_per_atom": 0, "magnetic_order": "none"}, "notes_on_the_results": {"notes": ["On their own k-mesh, these sums have 0.39 states per eV and atom at the Fermi level."]}, "run_times": {"this_property": ["r²SCAN single point with band energies, 14 runs (46 atoms, 4×4×4 k-mesh): from 31 s (bands at 20 k-points) to 17 min (bands at 511 k-points) on 16 vCPUs, summing to 38 min.", "BoltzTraP2, band interpolation and Boltzmann transport, 7 runs (46 atoms, 18 bands): from 3 s (35 irreducible k-points) to 39 s (1,330 irreducible k-points) on 4 vCPUs (AMD EPYC), summing to 80 s.", "Together these used 10 vCPU-hours."]}}